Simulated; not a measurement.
{"formula": "Ba2NiWO6", "space_group": "Fm-3m", "property": "relaxed structure and formation energy", "method": {"name": "r²SCAN+U (U = 2.4 eV on Ni and 3 eV on W)", "program": "dft", "known_error": "On oxides and halides with a U in our tests, it missed measured formation enthalpies by 0.03 eV per atom and volumes by 1% on average. Its competing phases and elements may have used one too. Put on one zero, their energies agreed within 0.13 meV per atom in nine of ten, but about one magnetic run in fifty ended in another state."}, "notes": ["A learned potential took the relaxation's first steps, and DFT finished it. No distortion of lower symmetry was looked for, except any that an order of spins or orbitals brings, so the crystal may be unstable against one.", "The values with spin–orbit coupling rest on a further run, with no atom moved and the spins started along c. All the others leave it out.", "The hull is built from a list of measured and predicted phases of these elements, in the same method. Most of those were relaxed by a learned potential and then loosely by DFT, which in a few left the potential's cell as it was.", "The energies of the metals with a U, and of O₂, F₂ and Cl₂, each have a shift that is fitted to measured formation enthalpies.", "The formation energy is relative to bcc Ba, Ni's fitted energy, W's fitted energy and O₂'s fitted energy.", "Our list of phases has no other structure of this formula, so none was compared.", "Its gap is called direct or indirect in the zone of the magnetic cell, which is twice as large as the crystal's primitive cell and folds its bands.", "The formation energy isn't corrected for spin–orbit coupling.", "In our tests on oxides of divalent Mn or Ni, the gap in r²SCAN with a U was mostly too narrow, by up to 1.8 eV.", "r²SCAN+U can choose the wrong magnetic order, or give one to a crystal that really has none."], "structure": {"cell": {"a": 8.087}, "sites": [["Ba", "8c", 0.25, 0.25, 0.25], ["Ni", "4a", 0, 0, 0], ["W", "4b", 0.5, 0.5, 0.5], ["O", "24e", 0.2615, 0, 0]], "relaxed_in": "r²SCAN+U (U = 2.4 eV on Ni and 3 eV on W)", "before_relaxation": {"source": "a measured one from the Crystallography Open Database", "space_group": "Fm-3m", "cell": {"a": 8.064}, "sites": [["Ba", "8c", 0.25, 0.25, 0.25], ["Ni", "4a", 0, 0, 0], ["W", "4b", 0.5, 0.5, 0.5], ["O", "24e", 0.253, 0, 0]]}}, "values": {"formation_energy_eV_per_atom": -2.617, "energy_above_hull_meV_per_atom": 0, "band_gap_eV": 3.65, "gap_is_direct": false, "least_direct_gap_eV": 3.7, "density_g_per_cm3": 7.7, "volume_Å3_per_atom": 13.22, "magnetic_order": "antiferromagnetic", "kind_of_order_is_decided_in_this_method": true, "net_moment_μB_per_formula_unit": 0.0, "band_gap_with_spin_orbit_eV": 3.57, "dimensions_of_bonding": 3, "is_polar": false, "nearest_neighbours_Å": {"W–O": 1.93, "Ni–O": 2.11, "Ba–O": 2.86}, "neighbours": {"Ba": "12 O at 2.86 Å [BaO₁₂ cuboctahedron]", "Ni": "6 O at 2.11 Å [NiO₆ octahedron]", "W": "6 O at 1.93 Å [WO₆ octahedron]", "O": "1 W at 1.93 Å, 1 Ni at 2.11 Å (W–O–Ni 180°) and 4 Ba at 2.86 Å"}, "shortest_distances_of_other_pairs_Å": {"Ba–Ni": 3.5, "Ba–W": 3.5}, "lowest_mixture_of_other_formulas": [{"formula": "Ba2WO5", "space_group": "Pnma", "share_of_atoms": 0.8, "formation_energy_eV_per_atom": -2.924, "structure_is_from": "the Materials Project"}, {"formula": "NiO", "space_group": "Fm-3m", "share_of_atoms": 0.2, "formation_energy_eV_per_atom": -1.234, "structure_is_from": "the Materials Project"}], "energy_above_that_mixture_meV_per_atom": -31}, "measured": ["Measured at an unlisted temperature: a = 8.064 Å (Nomura and Kawakubo, Journal of the Physical Society of Japan 17, 1771, 1962; COD 1541639). The relaxed volume is 0.9% larger. In the measured cell, the relaxed fractional coordinates put every atom within 0.07 Å of its measured place. One Ni atom's 6 nearest O in the measured crystal lie at a mean of 2.04 Å, and in the relaxed one the same atoms lie at a mean of 2.11 Å. One W atom's 6 nearest O in the measured crystal lie at a mean of 1.99 Å, and in the relaxed one the same atoms lie at a mean of 1.93 Å. Either the calculation or the measurement may be at fault, since published coordinates are often much less sure than the cell.", "The measured magnetic order is antiferromagnetic, with ordering of the second kind, at 4.2 K, by neutron diffraction, on a polycrystal (Cox et al., Journal of Applied Physics, 1967).", "The measured highest Raman-active phonon that isn't an LO mode is 816 cm⁻¹, by Raman scattering (Liegeois-Duyckaerts and Tarte, Spectrochimica Acta Part A, 1974).", "A real order can be non-collinear, or repeat over a longer distance than any of the few arrangements that are calculated.", "Measured: band gap 3.2 eV (powder, UV-visible diffuse reflectance).", "Measured: volume 13.11 Å³/atom (diffraction)."], "notes_on_the_results": {"notes": ["Through its 12 O, Ba shares faces with 6 Ba, 4 Ni and 4 W, and corners with 12 Ba. Through its 6 O, Ni shares faces with 8 Ba, and corners with 6 W. Through its 6 O, W shares faces with 8 Ba, and corners with 6 Ni.", "The relaxed crystal is itself among the listed phases, one from the Materials Project, and the Materials Project or the COD lists a sample in its space group.", "Occupations of the d shells' natural orbitals, out of 1 for each spin, with U = 2.4 eV on Ni and 3 eV on W: Ni, majority 1.00 × 3, 0.99 × 2 and minority 0.99 × 3, 0.13 × 2; W, 0.39 × 2, 0.36 × 3 in both spins."]}, "run_times": {"relaxation_and_ground_state": ["r²SCAN+U single point, 7 runs: from 4 s (10 atoms, 4×4×4 k-mesh, spin-polarised, light settings) to 12 s (20 atoms, 32 k-points, spin-polarised, light settings) on 4 vCPUs (AMD EPYC), summing to 63 s.", "r²SCAN+U single point (20 atoms, 256 k-points, spin-polarised): 16 s on 16 vCPUs (AMD EPYC).", "r²SCAN+U relaxation (10 atoms, 4×4×4 k-mesh, spin-polarised, 5 steps): 11 s on 4 vCPUs (AMD EPYC).", "r²SCAN+U single point with band energies, 2 runs (20 atoms, 256 k-points, spin-polarised): 17 s (bands at 39 k-points) and 22 s (bands at 33 k-points) on 16 vCPUs (AMD EPYC).", "r²SCAN+U single point with band energies (20 atoms, 36 k-points, bands at 9 k-points, spin-polarised): 18 s on 4 vCPUs (Intel Xeon).", "r²SCAN+U+SOC single point with band energies (20 atoms, 36 k-points, bands at 9 k-points): 62 s on 16 vCPUs (AMD EPYC).", "Together these used 37 vCPU-minutes."]}}